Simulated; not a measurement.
{"series": "Core levels after adsorption of NO on bare silicides and aluminides", "what_changes": "the compound", "about": "These values are gathered from the members' own records, and the series may have further members that aren't given here. A pair of members is compared in the methods that have both. The methods disagree on it if two put it in opposite orders, each by more than any stated margin, and it's otherwise too close to tell if one is within that margin. Signs are counted likewise. A percentage is null where the mean size is within the margin. Agreement between methods doesn't show that they're right.", "quantities": [{"quantity": "O 1s binding energy from the Fermi level, in eV", "methods_and_checks": ["Plane-wave PAW DFT in VASP 6.6.1, as the difference of total energies with and without a core hole, corrected on a surface for the hole's periodic images. Each functional takes the same structure, which r²SCAN+rVV10 in our DFT code relaxed, mostly from a learned potential's proposal. Each element's binding energies are tied to one measured line, so the functionals' agreement on their size shows little, and it's their changes between members that test them. The runs have a frozen core, and on our test molecules r²SCAN's 2p shifts of Al, Si, P and S were on average 6 to 7% larger than all-electron PySCF's, by up to 0.6 eV, and some metals' were off by as large a share or more. A small shift whose initial- and final-state parts nearly cancel can be off by a larger one. A member with unlike atoms of an element gives the sort that its note names. Unless the quantity names an element, that atom can be of another element from one member to the next, as the one that binds comes first. Outside metals each face has its own zero, its vacuum level, so a change of binding energy between faces includes that of their potentials, and spectra wouldn't show it as it stands. Members can differ in their site and coverage, and their own records have the known errors."], "members": [{"member": "bare C54-TiSi₂(001)", "note": "1s of O in NO, bonded to N, and to Ti of the surface; its sort is unchecked against measurements", "r²SCAN": 530.86, "RPBE": 530.88, "PBEsol": 531.06}, {"member": "bare CoSi₂(111), ending in a Si–Co–Si trilayer", "note": "1s of O in NO, bonded to N, and to Si of the surface; its sort is unchecked against measurements", "r²SCAN": 531.17, "RPBE": 531.17, "PBEsol": 531.35}, {"member": "bare NiSi(010), in the setting Pnma, whose b is the shortest axis", "note": "1s of O in NO, bonded to N, and to Si of the surface; its sort is unchecked against measurements", "r²SCAN": 531.06, "RPBE": 531.08, "PBEsol": 531.26}, {"member": "bare NiAl(110)", "note": "1s of O in NO, bonded to N, and to Al of the surface; its sort is unchecked against measurements", "r²SCAN": 530.61, "RPBE": 530.65, "PBEsol": 530.82}, {"member": "bare RuAl(110)", "note": "1s of O in NO, bonded to N; its sort is unchecked against measurements", "r²SCAN": 532.21, "RPBE": 532.24, "PBEsol": 532.35}], "agreement": {"margin": 0.1, "all methods": {"on_each_member's_sign": {"agree": 5, "disagree": 0}, "on_each_pair's_order": {"agree": 9, "disagree": 0, "too_close_to_tell": 1}}, "RPBE against r²SCAN": {"on_each_member's_sign": {"agree": 5, "disagree": 0}, "on_each_pair's_order": {"agree": 9, "disagree": 0, "too_close_to_tell": 1}, "mean_difference": 0.022, "mean_absolute_difference_as_percent_of_the_mean_size": 0.0, "mean_absolute_difference_in_changes_between_members_as_percent_of_their_mean_size": 2.6}, "PBEsol against r²SCAN": {"on_each_member's_sign": {"agree": 5, "disagree": 0}, "on_each_pair's_order": {"agree": 9, "disagree": 0, "too_close_to_tell": 1}, "mean_difference": 0.186, "mean_absolute_difference_as_percent_of_the_mean_size": 0.0, "mean_absolute_difference_in_changes_between_members_as_percent_of_their_mean_size": 4.6}}}, {"quantity": "N 1s binding energy from the Fermi level, in eV", "methods_and_checks": ["Plane-wave PAW DFT in VASP 6.6.1, as the difference of total energies with and without a core hole, corrected on a surface for the hole's periodic images. Each functional takes the same structure, which r²SCAN+rVV10 in our DFT code relaxed, mostly from a learned potential's proposal. Each element's binding energies are tied to one measured line, so the functionals' agreement on their size shows little, and it's their changes between members that test them. The runs have a frozen core, and on our test molecules r²SCAN's 2p shifts of Al, Si, P and S were on average 6 to 7% larger than all-electron PySCF's, by up to 0.6 eV, and some metals' were off by as large a share or more. A small shift whose initial- and final-state parts nearly cancel can be off by a larger one. A member with unlike atoms of an element gives the sort that its note names. Unless the quantity names an element, that atom can be of another element from one member to the next, as the one that binds comes first. Outside metals each face has its own zero, its vacuum level, so a change of binding energy between faces includes that of their potentials, and spectra wouldn't show it as it stands. Members can differ in their site and coverage, and their own records have the known errors."], "members": [{"member": "bare C54-TiSi₂(001)", "note": "1s of N in NO, bonded to O, and to 2 Si and Ti of the surface; its sort is unchecked against measurements", "r²SCAN": 398.66, "RPBE": 398.67, "PBEsol": 398.88}, {"member": "bare CoSi₂(111), ending in a Si–Co–Si trilayer", "note": "1s of N in NO, bonded to O, and to 2 Si and Co of the surface; its sort is unchecked against measurements", "r²SCAN": 398.93, "RPBE": 398.95, "PBEsol": 399.17}, {"member": "bare NiSi(010), in the setting Pnma, whose b is the shortest axis", "note": "1s of N in NO, bonded to O, and to Si and Ni of the surface; its sort is unchecked against measurements", "r²SCAN": 397.88, "RPBE": 397.95, "PBEsol": 398.19}, {"member": "bare NiAl(110)", "note": "1s of N in NO, bonded to O, and to 2 Ni and Al of the surface; its sort is unchecked against measurements", "r²SCAN": 398.46, "RPBE": 398.53, "PBEsol": 398.77}, {"member": "bare RuAl(110)", "note": "1s of N in NO, bonded to O, and to Ru of the surface; its sort is unchecked against measurements", "r²SCAN": 400.37, "RPBE": 400.24, "PBEsol": 400.44}], "agreement": {"margin": 0.1, "all methods": {"on_each_member's_sign": {"agree": 5, "disagree": 0}, "on_each_pair's_order": {"agree": 10, "disagree": 0}}, "RPBE against r²SCAN": {"on_each_member's_sign": {"agree": 5, "disagree": 0}, "on_each_pair's_order": {"agree": 10, "disagree": 0}, "mean_difference": 0.008, "mean_absolute_difference_as_percent_of_the_mean_size": 0.0, "mean_absolute_difference_in_changes_between_members_as_percent_of_their_mean_size": 8.4}, "PBEsol against r²SCAN": {"on_each_member's_sign": {"agree": 5, "disagree": 0}, "on_each_pair's_order": {"agree": 10, "disagree": 0}, "mean_difference": 0.23, "mean_absolute_difference_as_percent_of_the_mean_size": 0.1, "mean_absolute_difference_in_changes_between_members_as_percent_of_their_mean_size": 10.5}}}, {"quantity": "shift from the substrate's own line, of a surface atom that the species has changed, in eV", "methods_and_checks": ["Plane-wave PAW DFT in VASP 6.6.1, as the difference of total energies with and without a core hole, corrected on a surface for the hole's periodic images. Each functional takes the same structure, which r²SCAN+rVV10 in our DFT code relaxed, mostly from a learned potential's proposal. Each element's binding energies are tied to one measured line, so the functionals' agreement on their size shows little, and it's their changes between members that test them. The runs have a frozen core, and on our test molecules r²SCAN's 2p shifts of Al, Si, P and S were on average 6 to 7% larger than all-electron PySCF's, by up to 0.6 eV, and some metals' were off by as large a share or more. A small shift whose initial- and final-state parts nearly cancel can be off by a larger one. A member with unlike atoms of an element gives the sort that its note names. Unless the quantity names an element, that atom can be of another element from one member to the next, as the one that binds comes first. Outside metals each face has its own zero, its vacuum level, so a change of binding energy between faces includes that of their potentials, and spectra wouldn't show it as it stands. Members can differ in their site and coverage, and their own records have the known errors."], "members": [{"member": "bare C54-TiSi₂(001)", "note": "2p3/2 of surface Ti bonded to 6 Si, and to O and N of the species; its sort is unchecked against measurements", "r²SCAN": 0.85, "RPBE": 0.79, "PBEsol": 0.78}, {"member": "bare CoSi₂(111), ending in a Si–Co–Si trilayer", "note": "2p3/2 of surface Co bonded to 7 Si, and to N of the species; its sort is unchecked against measurements", "r²SCAN": 0.06, "RPBE": 0.04, "PBEsol": 0.05}, {"member": "bare NiSi(010), in the setting Pnma, whose b is the shortest axis", "note": "2p3/2 of surface Ni bonded to 3 Si, and to N of the species; its sort is unchecked against measurements", "r²SCAN": -1.05, "RPBE": -1.0, "PBEsol": -0.98}, {"member": "bare NiAl(110)", "note": "2p3/2 of surface Ni bonded to 6 Al and 3 Ni, and to N of the species; its sort is unchecked against measurements", "r²SCAN": -0.14, "RPBE": -0.15, "PBEsol": -0.15}, {"member": "bare RuAl(110)", "note": "3d5/2 of surface Ru bonded to 6 Al and 4 Ru, and to N of the species; its sort is unchecked against measurements", "r²SCAN": 1.27, "RPBE": 1.17, "PBEsol": 1.15}], "agreement": {"margin": 0.1, "all methods": {"on_each_member's_sign": {"agree": 4, "disagree": 0, "too_close_to_tell": 1}, "on_each_pair's_order": {"agree": 10, "disagree": 0}}, "RPBE against r²SCAN": {"on_each_member's_sign": {"agree": 4, "disagree": 0, "too_close_to_tell": 1}, "on_each_pair's_order": {"agree": 10, "disagree": 0}, "mean_difference": -0.028, "mean_absolute_difference_as_percent_of_the_mean_size": 7.1, "mean_absolute_difference_in_changes_between_members_as_percent_of_their_mean_size": 6.2}, "PBEsol against r²SCAN": {"on_each_member's_sign": {"agree": 4, "disagree": 0, "too_close_to_tell": 1}, "on_each_pair's_order": {"agree": 10, "disagree": 0}, "mean_difference": -0.028, "mean_absolute_difference_as_percent_of_the_mean_size": 8.3, "mean_absolute_difference_in_changes_between_members_as_percent_of_their_mean_size": 7.8}}}]}